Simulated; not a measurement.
{"formula": "SrAgBiTe3", "space_group": "P2_1/m", "property": "spin–orbit splittings at the band edges", "method": {"name": "r²SCAN with spin–orbit coupling", "program": "dft", "known_error": "In our tests on 11 semiconductors with no atom heavier than tellurium, r²SCAN's split-off energies were typically 5% under the measured ones (in Carrier and Wei, arXiv:cond-mat/0403409), while its gaps are usually too narrow, and its spin splittings have had only one test against measurement (Sakano et al., arXiv:1205.3005)."}, "notes": ["The bands, and so the gap, were made self-consistent with spin–orbit coupling, with no atom moved.", "The crystal has an inversion, which with time reversal keeps every level twofold, so no band's spins are split.", "Coordinates of k are in the reciprocal axes of the conventional cell.", "The remaining notes are on the crystal's structure and ground state.", "The ground state's two gaps alone don't show whether spin–orbit coupling has inverted the bands.", "r²SCAN+rVV10 puts Cu's and Ag's filled d levels too high, so such a compound's gap is typically 0.6 to 1.1 eV too narrow, and can close.", "With spin–orbit coupling a gap in r²SCAN+rVV10 is usually too narrow, unless the bands are inverted, so it needn't be nearer the real one than the gap without."], "caution": "Some of these results are doubtful; see the notes after them.", "values": {"r²SCAN_gap_without_the_coupling_eV": 1.04, "r²SCAN_gap_with_the_coupling_eV": 0.3, "valence_top_at": "Γ", "conduction_bottom_at": "zone-boundary point k = (0.5, 0, −0.5)", "valence_spin_splitting_meV": 0, "valence_spin_splitting_coefficient_α_eV_Å": 0, "conduction_spin_splitting_meV": 0, "conduction_spin_splitting_coefficient_α_eV_Å": 0}, "structure": {"cell": {"a": 9.059, "b": 4.463, "c": 9.834, "beta": 102.56}, "sites": [["Ag", "2e", 0.0741, 0.25, 0.0784], ["Sr", "2e", 0.1816, 0.25, 0.7528], ["Bi", "2e", 0.6704, 0.25, 0.6556], ["Te", "2e", 0.0989, 0.25, 0.3799], ["Te", "2e", 0.5717, 0.25, 0.3347], ["Te", "2e", 0.7482, 0.25, 0.9849]], "relaxed_in": "r²SCAN+rVV10", "starting_structure": "a calculated one from the Alexandria database"}, "ground_state": {"method": "r²SCAN+rVV10", "program": "dft", "energy_above_hull_meV_per_atom": 30, "magnetic_order": "none"}, "notes_on_the_results": {"notes": ["In so narrow a gap the coupling may have inverted the bands, which this calculation doesn't check.", "Without the coupling, neither edge is a threefold level that lies clear of the other bands, so no split-off energy is given."]}, "run_times": {"this_property": ["r²SCAN single point, 2 runs (12 atoms): 15 s (30 k-points) and 39 s (100 k-points) on 4 vCPUs (AMD EPYC).", "r²SCAN single point with band energies (12 atoms, 30 k-points, bands at 85 k-points): 18 s on 16 vCPUs (AMD EPYC).", "r²SCAN single point with band energies, 2 runs (12 atoms, 30 k-points): 14 s (bands at 12 k-points) and 39 s (bands at 32 k-points) on 4 vCPUs (AMD EPYC).", "r²SCAN+SOC single point with band energies (12 atoms, 30 k-points, with a search for the band edges over many further k-points): 19 s on 16 vCPUs (AMD EPYC).", "Together these used 17 vCPU-minutes."]}}